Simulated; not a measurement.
{"formula": "SrTeSe2", "space_group": "Pm", "property": "point defect", "of": {"defect": "F on Se's site", "site": ["Se", "2c", 0.5133, 0.2546, 0.1405]}, "method": {"name": "r²SCAN+rVV10 supercell at one k-point, searched from several starting structures in PBEsol, corrected for its size, and set against HSE06's band edges", "program": "VASP 6.6.1, with our DFT code for the band edges and the permittivity, and pydefect 0.10.1 for the correction"}, "notes": ["Charges from +1 to −1 were calculated, in a supercell of 48 atoms whose images lie 11.5 Å apart. There, at one mean-value k-point, away from Γ, VASP relaxed 13 defect structures with PBEsol, and then, with r²SCAN+rVV10, the best at each charge that the defect held. A relaxation stops, often at its first step in the second functional, once it is predicted to gain under 4 meV more in the first or 8 meV in the second, and that gain is counted. One that runs out of steps may have up to 50 meV left. The size correction (after Kumagai and Oba) uses a static permittivity of 9 to 41 by axis. Of two sites it is on the one that is lowest at a charge of +1, by 0.21 eV in PBEsol. Its other charges were started only there, and on another site its levels may differ.", "Only the nearest neighbours are listed, so longer bonds may be left out.", "The remaining notes are on the crystal's structure and ground state.", "Without spin–orbit coupling, a narrow gap in r²SCAN+rVV10 of a compound of Sb, Te, Hg or Tl can be too wide as well as too narrow.", "With spin–orbit coupling a gap in r²SCAN+rVV10 is usually too narrow, so it needn't be nearer the real one than the gap without."], "caution": "Some of these results are doubtful; see the notes after them.", "values": {"host_band_gap_eV": 0.94, "stable_charges": null, "transition_levels": [{"charges": "+1/0", "above_valence_band_eV": null, "below_conduction_band_eV": null}, {"charges": "0/-1", "above_valence_band_eV": null, "below_conduction_band_eV": null}], "formation_energy_with_fermi_level_at_valence_band_top_eV": {"+1": 1.12, "0": null, "-1": 2.32}, "formation_energy_with_fermi_level_in_mid_gap_eV": null, "growth_for_these_energies": {"favours_the_defect": "most", "chemical_potentials_from_elements_at_0_K_eV": {"F": -4.08, "Se": -0.09}, "in_equilibrium_with": ["the phases into which the crystal would decompose, in its place", "elemental Te", "solid SrSe from the Materials Project", "solid SrTeSe₃ (structure by analogy)", "solid SrF₂ from the Materials Project"]}, "unpaired_electrons": {"+1": 0, "0": 1, "-1": 0}}, "structure": {"cell": {"a": 4.434, "b": 7.746, "c": 7.077, "beta": 92.34}, "sites": [["Sr", "1a", 0, 0, 0], ["Sr", "1b", 0.0126, 0.5, 0.3013], ["Te", "1a", 0.2559, 0, 0.4734], ["Te", "1b", 0.3258, 0.5, 0.8731], ["Se", "2c", -0.0094, 0.25, 0.6492], ["Se", "2c", 0.5133, 0.2546, 0.1405]], "relaxed_in": "r²SCAN+rVV10", "starting_structure": "a calculated one from the Alexandria database"}, "ground_state": {"method": "r²SCAN+rVV10", "program": "our DFT code", "energy_above_hull_meV_per_atom": 56, "magnetic_order": "none"}, "notes_on_the_results": {"notes": ["Aligned by the mean electrostatic potential, HSE06's valence-band top lies 0.21 eV below r²SCAN+rVV10's, and its conduction-band bottom 0.14 eV above r²SCAN+rVV10's, whose gap is 0.59 eV with the supercell's settings. These values leave out spin–orbit coupling, which narrows the ground state's gap by 0.12 eV. Unless it is said below, a deep level stays put while those edges move, so its depth changes by that edge's shift.", "At a charge of +1, it has 2 Sr at 2.38 Å, where Se had 2 Te at 2.79 to 3.31 Å and 4 Sr at 3.10 to 3.17 Å (of which 2 Sr are now 3.83 to 3.94 Å away and 2 Te are now 3.29 to 3.67 Å away), and lies 0.8 Å off the site. At a charge of −1, it has 2 Sr at 2.31 to 2.38 Å and 1 Te at 2.85 Å, where Se had 2 Te at 2.79 to 3.31 Å and 4 Sr at 3.10 to 3.17 Å (of which 2 Sr are now 3.73 to 4.31 Å away and 1 Te is now 3.22 Å away), and lies 1.0 Å off the site, and one Te atom has moved 1.5 Å towards the defect's site. At a charge of 0 the defect has the localised electron. 27% of its orbital is on one Te, with 26% on one Se and 11% on another Te, up to 4.9 Å away. The first Te's 3 bonds to Se, of 2.62 to 2.90 Å, change by between −0.07 and +0.31 Å. The Te moves 0.31 Å relative to those neighbours.", "These energies put the crystal 56 meV per atom above its competing phases of other formulas, so it is taken as level with them, which narrows the chemical potentials' range or fixes them.", "The following capture's numbers are only for information, and aren't settled, since the energy of one of its two charges isn't. At a charge of 0 the defect can capture a hole from the valence-band top, which frees 0.55 eV. The atoms then move, by 4.8 amu^½ Å in mass-weighted distance, and give 0.32 eV to phonons, so the emission peaks at 0.22 eV. Of that relaxation, 0.05 eV is the correction for the cell's size, mostly for the ions' polarisation beyond it. The motion and its forces are only those within the cell. By the forces that set off that motion, the phonons' mean energy is 11 meV, and so the Huang–Rhys factor is 30. That makes the band 0.14 eV wide at half its height in the cold, and 0.31 eV at 300 K. The two states' parabolas cross 0.04 eV up, which is the classical barrier to capture without light. Any error in HSE06's gap passes into these energies.", "Not every starting structure settled in the search for a distortion that traps an electron at a charge of +1, so a lower state at a charge of 0 may have been missed. At a charge of −1 the extra electrons spread widely from each of the search's usual starting structures that settled in PBEsol, whose conduction band lies too low. So four distorted starting structures were relaxed again at a k-point where that band lies 0.35 eV higher. The lowest structure that kept those electrons localised was relaxed in r²SCAN+rVV10 at the usual k-point, and kept them there too.", "At a charge of 0 the electron is loosely trapped. In our tests such ones came out up to 1.1 eV deeper than in HSE06, so that charge's energy and levels aren't settled. That charge may be the lowest in mid-gap, so the energy there isn't settled.", "These numbers aren't settled, and are only for information. The charges that came out stable are +1, 0 and −1. With the Fermi level at the valence-band top, the formation energy came out at 1.67 eV at a charge of 0. A localised carrier's energy is from an orbital of the distorted cell without it, and moves with its band edge from r²SCAN to HSE06. Counted from the valence-band top, the runs put the level (+1/0) at 0.55 eV and the level (0/−1) at 0.65 eV. In mid-gap the formation energy came out at 1.59 eV.", "F₂ is taken as no richer than at 1000 K and 1 bar, and all else is at 0 K. No growth is in equilibrium with so unstable a crystal. Its own atoms' chemical potentials are on average 0.06 eV higher than those that are used, and one element's may be many times that, which would shift the formation energies, but not the levels."], "on_the_method": {"known_error": "Twenty donors' levels were 0.15 eV from measured ones on average, but the seven deeper than 0.1 eV were 0.4 off and the worst 1.4; formation energies were 0.5 eV off for Schottky and Frenkel pairs, nearly all in halides, and a like calculation of neutral oxygen vacancies was 0.8 eV off."}}, "run_times": {"this_property": ["Our DFT code, r²SCAN single point, 2 runs (8 atoms): 14 s (45 k-points) and 21 s (168 k-points) on 4 vCPUs (AMD EPYC).", "Our DFT code, r²SCAN single point with band energies (8 atoms, 90 k-points, bands at 176 k-points): 17 s on 16 vCPUs (AMD EPYC).", "Our DFT code, r²SCAN single point with band energies, 2 runs (8 atoms, 90 k-points): 19 s (bands at 20 k-points) and 25 s (bands at 30 k-points) on 4 vCPUs (AMD EPYC).", "Our DFT code, HSE06 single point with band energies (8 atoms, 72 k-points, bands at 4 k-points): 2.3 min on 16 vCPUs (AMD EPYC).", "Our DFT code, r²SCAN single point with band energies (8 atoms, 84 k-points, bands at 4 k-points): 17 s on 4 vCPUs (Intel Xeon).", "Our DFT code, r²SCAN DFPT Γ-point phonons, permittivity and Born charges with their ground state (8 atoms, 90 k-points, 420-point k-mesh for the density and further k-points of its own for the field's response): 90 s on 16 vCPUs (AMD EPYC).", "pydefect, finite-size charge corrections, 16 runs: 2 to 3 s each on 4 vCPUs (AMD EPYC), summing to 35 s.", "Its runs, timed or not, include those on the perfect crystal, and any on an element, but not those behind its hull of competing phases."]}}